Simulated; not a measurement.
{"formula": "Sc3CoB7", "space_group": "Cmcm", "property": "relaxed structure and formation energy", "method": {"name": "r²SCAN", "program": "dft", "known_error": "On alloys and other crystals with few anions or none in our tests, it missed measured formation enthalpies by 0.05 eV per atom and volumes by 1.5% on average. Its competing phases and elements may have used any of our builds. Put on one zero, their energies agreed within 0.13 meV per atom in nine of ten, but about one magnetic run in fifty ended in another state."}, "notes": ["A learned potential took the relaxation's first steps, and DFT finished it. No distortion of lower symmetry was looked for, except any that an order of spins or orbitals brings, so the crystal may be unstable against one.", "The hull is built from a list of measured and predicted phases of these elements, in the same method. Most of those were relaxed by a learned potential and then loosely by DFT, which in a few left the potential's cell as it was.", "In our tests the cohesive energies of 22 transition metals missed by 0.4 eV per atom on average, and a compound carries its elements' errors in proportion.", "The states at the Fermi level are averaged over about 0.1 eV.", "A label such as Sc1 counts that element's sites, in the structure's order.", "The formation energy is relative to hcp Sc (ferromagnetic in r²SCAN, unlike the real metal; the moments lower that metal by about 40 meV per Sc atom), ferromagnetic fcc Co (lower in r²SCAN than its usual form) and α-rhombohedral B.", "Our list of phases has no other structure of this formula, so none was compared.", "r²SCAN puts the magnetic metals Cr, Fe and Co too low in energy beside many of their compounds, so one that has been made can seem unstable, most of all where that element is among its competing phases. In our tests, the formation energies of CoSb, Co₂P, Zr₂Co, HfCo₂, FeGe, FeSi and Cr₃Si lay about 0.1 to 0.2 eV per atom above measured ones, but those of Pt's alloys with Cr or Fe (CrPt₃, FePt, FePt₃ and Fe₃Pt) lay about as far below."], "structure": {"cell": {"a": 3.216, "b": 14.831, "c": 8.941}, "sites": [["Sc", "4c", 0, 0.2472, 0.25], ["Sc", "8f", 0, 0.1067, 0.5571], ["Co", "4c", 0, 0.0511, 0.25], ["B", "4c", 0, 0.4484, 0.25], ["B", "8f", 0, 0.2719, 0.5332], ["B", "8f", 0, 0.3686, 0.652], ["B", "8f", 0, 0.482, 0.596]], "relaxed_in": "r²SCAN", "before_relaxation": {"source": "a calculated one from the Alexandria database", "space_group": "Cmcm", "cell": {"a": 3.226, "b": 14.856, "c": 8.955}, "sites": [["Sc", "4c", 0, 0.2467, 0.25], ["Sc", "8f", 0, 0.1066, 0.5574], ["Co", "4c", 0, 0.051, 0.25], ["B", "4c", 0, 0.4481, 0.25], ["B", "8f", 0, 0.272, 0.5325], ["B", "8f", 0, 0.3683, 0.6519], ["B", "8f", 0, 0.4822, 0.5957]]}}, "values": {"formation_energy_eV_per_atom": -0.775, "energy_above_hull_meV_per_atom": 27, "cohesive_energy_eV_per_atom": 6.24, "band_gap_eV": 0.0, "states_at_fermi_level_per_eV_per_atom": 0.34, "unenhanced_sommerfeld_coefficient_mJ_per_K2_per_mol_of_atoms": 0.8, "density_g_per_cm3": 4.2, "volume_Å3_per_atom": 9.69, "magnetic_order": "none", "dimensions_of_bonding": 3, "is_polar": false, "nearest_neighbours_Å": {"B–B": 1.72, "Co–B": 2.17, "Sc–B": 2.46}, "neighbours": {"Sc1": "11 B (10 at 2.51 to 2.56 and 1 at 2.98 Å), 1 Co at 2.91 Å and 8 Sc (4 at 3.20, 2 at 3.22 and 2 at 3.45 Å)", "Sc2": "11 B at 2.46 to 2.55 Å, 2 Co at 2.87 and 2.91 Å and 7 Sc at 3.20 to 3.45 Å", "Co": "10 B (4 at 2.17, 4 at 2.18 and 2 at 2.22 Å) and 5 Sc (2 at 2.87 and 3 at 2.91 Å)", "B1": "2 B at 1.72 Å (106° apart), 2 Co at 2.22 Å and 5 Sc (4 at 2.50 and 1 at 2.98 Å)", "B2": "3 B (1 at 1.78 and 2 at 1.83 Å) and 6 Sc at 2.46 to 2.56 Å", "B3 and B4": "3 B at 1.72 to 1.80 Å, 2 Co at 2.17 to 2.18 Å and 4 Sc at 2.47 to 2.51 Å"}, "shortest_distances_of_other_pairs_Å": {"Co–Co": 3.22}, "lowest_mixture_of_other_formulas": [{"formula": "ScB2", "space_group": "P6/mmm", "share_of_atoms": 0.477, "formation_energy_eV_per_atom": -0.903, "structure_is_from": "the Materials Project"}, {"formula": "Sc2CoB6", "space_group": "Pbam", "share_of_atoms": 0.409, "formation_energy_eV_per_atom": -0.752, "structure_is_from": "OQMD"}, {"formula": "ScCo2B2", "space_group": "I4/mmm", "share_of_atoms": 0.114, "formation_energy_eV_per_atom": -0.562, "structure_is_by_analogy": true}], "energy_above_that_mixture_meV_per_atom": 27}, "notes_on_the_results": {"notes": ["The relaxed crystal is itself among the listed phases, one from Alexandria.", "No lower state came from starting with parallel or opposed spins. The first, coarse run had moments, which died in the relaxation."]}, "run_times": {"relaxation_and_ground_state": ["The learned potential PET-OMat, first guess at the structure, which DFT may not use (22 atoms): 12 s on 4 vCPUs (AMD EPYC).", "r²SCAN single point, 3 runs (22 atoms): from 13 s (81 k-points, spin-polarised) to 14 s (160 k-points, light settings) on 4 vCPUs (AMD EPYC), summing to 40 s.", "r²SCAN single point, 9 runs: from 10 s (22 atoms, 192 k-points, spin-polarised, light settings) to 31 s (44 atoms, 80 k-points, spin-polarised, light settings) on 16 vCPUs (AMD EPYC), summing to 3.2 min.", "r²SCAN relaxation, 2 runs (22 atoms, 240 k-points, spin-polarised, 6 steps): 35 s each on 16 vCPUs (AMD EPYC).", "r²SCAN single point with band energies (22 atoms, 240 k-points, bands at 208 k-points): 15 s on 16 vCPUs (AMD EPYC).", "Together these used 78 vCPU-minutes."]}}